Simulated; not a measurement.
{"formula": "AsOF", "space_group": "P2_1", "property": "Raman spectrum", "method": {"name": "harmonic modes at Γ, from force constants by displacements in r²SCAN+rVV10, and Born charges and Raman tensors by perturbation theory in r²SCAN, with Placzek's formula for a powder's areas at 532 nm and 300 K, off resonance", "program": "The DFT code, with our own scripts for the modes, their symmetries and their areas", "known_error": "In our tests on 40 insulators, half of 110 measured Raman lines were met within 1.4%, and nine in ten within 7%; the line of largest area was the one that is measured strongest in 8 of 10 crystals (whose spectra we took from memory), and no efficiency was set against a measured one."}, "notes": ["Strongest means of largest area. Widths aren't calculated, and a narrow line may stand taller.", "Only a few kinds of bond are examined in naming a mode's motion, so it may also stretch others.", "Stability away from Γ wasn't calculated.", "The remaining notes are on the crystal's structure and ground state.", "The gap in r²SCAN+rVV10 is typically 20 to 30% too narrow, by our tests."], "structure": {"cell": {"a": 4.091, "b": 4.363, "c": 5.549, "beta": 104.79}, "sites": [["As", "2a", 0.165, 0, 0.2008], ["O", "2a", 0.1936, 0.6926, 0.9973], ["F", "2a", 0.1056, 0.2955, 0.6533]], "relaxed_in": "r²SCAN+rVV10", "starting_structure": "a calculated one from the Alexandria database"}, "values": {"lines_allowed_by_symmetry": 15, "strongest_line_cm-1": 501, "strongest_line_percent_of_area": 32, "strongest_line_efficiency_1e-9_per_cm_per_sr": 140, "total_efficiency_1e-9_per_cm_per_sr": 440, "lines": [{"frequency_cm-1": 84, "symmetry": "A", "area_percent_of_strongest": 7, "kinetic_energy_and_motion": "F 40%, As 33%, O 27%"}, {"frequency_cm-1": 114, "symmetry": "A", "area_percent_of_strongest": 2, "kinetic_energy_and_motion": "F 43%, O 33%, As 24%"}, {"frequency_cm-1": 118, "symmetry": "B", "area_percent_of_strongest": 2, "kinetic_energy_and_motion": "F 60%, As 30%"}, {"frequency_cm-1": 190, "symmetry": "A", "area_percent_of_strongest": 31, "kinetic_energy_and_motion": "As 47%, F 27%, O 26%"}, {"frequency_cm-1": 224, "symmetry": "A", "area_percent_of_strongest": 26, "kinetic_energy_and_motion": "F 67%, As 32%"}, {"frequency_cm-1": 227, "symmetry": "B", "area_percent_of_strongest": 12, "kinetic_energy_and_motion": "F 87%"}, {"frequency_cm-1": 293, "symmetry": "B", "area_percent_of_strongest": 20, "kinetic_energy_and_motion": "As 68%, F 26%"}, {"frequency_cm-1": 319, "symmetry": "A", "area_percent_of_strongest": 27, "kinetic_energy_and_motion": "As 50%, O 28%, F 22%"}, {"frequency_cm-1": 362, "symmetry": "B", "area_percent_of_strongest": "<1", "kinetic_energy_and_motion": "O 85%"}, {"frequency_cm-1": 501, "symmetry": "A", "area_percent_of_strongest": 100, "kinetic_energy_and_motion": "O 81%, As 18%; stretches As–O"}, {"frequency_cm-1": 532, "symmetry": "B", "area_percent_of_strongest": 4, "kinetic_energy_and_motion": "O 68%, As 21%"}, {"frequency_cm-1": 564, "symmetry": "B", "area_percent_of_strongest": 15, "kinetic_energy_and_motion": "F 65%, As 23%; stretches As–F"}, {"frequency_cm-1": 590, "symmetry": "A", "area_percent_of_strongest": 64, "kinetic_energy_and_motion": "F 79%, As 19%; stretches As–F"}, {"frequency_cm-1": 614, "symmetry": "A", "area_percent_of_strongest": 2, "kinetic_energy_and_motion": "O 88%; stretches As–O"}, {"frequency_cm-1": 797, "symmetry": "B", "area_percent_of_strongest": 3, "kinetic_energy_and_motion": "O 85%; stretches As–O"}], "optical_modes_by_where_symmetry_allows_them": {"Raman and infrared": "8A + 7B"}, "mean_electronic_permittivity": 2.88}, "ground_state": {"method": "r²SCAN+rVV10", "program": "dft", "energy_above_hull_meV_per_atom": 10, "magnetic_order": "none"}, "notes_on_the_results": {"notes": ["In the vibration at 501 cm⁻¹, with the largest move of an atom taken as 0.1 Å, the first-order changes of length include +0.03 to +0.09 Å for As–O (1.78 to 1.80 Å long, and changing most at 1.80).", "Polar modes are given at their transverse frequencies, with only the Raman area that is scattered within about 15 cm⁻¹ of those. Their longitudinal and oblique waves scatter at other frequencies, up to 846 cm⁻¹, and are left out of the lines, the total and the shares.", "The remaining notes are on the crystal's structure and ground state.", "The crystal's relaxation began in space group P1 with 6 atoms in the primitive cell, and ended within 0.03 Å of the higher symmetry of space group P2_1.", "The crystal lies 10 meV per atom above another structure of this formula, one from Alexandria in space group Cc."]}, "run_times": {"this_property": ["r²SCAN+rVV10 finite-difference Γ-point phonons with their ground state (6 atoms, 96 k-points): 3.4 min on 16 vCPUs (AMD EPYC).", "r²SCAN DFPT permittivity and Born charges with their ground state (6 atoms, 96 k-points, 192-point k-mesh for the field's response in a reduced basis, 384-point k-mesh for the sum of the electric susceptibility): 74 s on 16 vCPUs (Intel Xeon).", "r²SCAN DFPT Raman tensors and χ⁽²⁾ with their ground state (6 atoms, 48 k-points, 6×6×6 k-mesh for the field's response in a reduced basis): 6.9 min on 16 vCPUs (Intel Xeon).", "Together these used 3.1 vCPU-hours."]}}